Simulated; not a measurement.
{"formula": "Cu6Zn3As4S12", "space_group": "R3", "property": "point defect", "of": {"defect": "Zn on As's site", "site": ["As", "9b", 0.1629, 0.1168, 0.9969]}, "method": {"name": "r²SCAN supercell at one k-point, searched from several starting structures in PBEsol, corrected for its size, and set against HSE06's band edges", "program": "VASP 6.6.1, with our DFT code for the band edges and the permittivity, and pydefect 0.10.1 for the correction", "known_error": "This sort of defect wasn't checked systematically, but donors' levels deeper than 0.1 eV were 0.4 eV from measured ones on average, and anion vacancies' 0.6 eV; formation energies were 0.5 eV off for Schottky and Frenkel pairs, nearly all in halides, and a like calculation of neutral oxygen vacancies was 0.8 eV off."}, "notes": ["Charges from +1 to −1 were calculated, in a supercell of 50 atoms whose images lie 9.9 Å apart. There, at one mean-value k-point, away from Γ, VASP relaxed nine defect structures with PBEsol, and then, with r²SCAN, the best at each charge that the defect held. A relaxation stops, often at its first step in the second functional, once it is predicted to gain under 4 meV more in the first or 8 meV in the second, and that gain is counted. One that runs out of steps may have up to 50 meV left. The size correction (after Kumagai and Oba) uses a static permittivity of 12.1 to 12.3 by axis. Of two sites it is on the one that is lowest at a charge of −1, by 0.12 eV in PBEsol. Its other charges were started only there, and on another site its levels may differ.", "Only the nearest neighbours are listed, so longer bonds may be left out.", "The remaining notes are on the crystal's structure and ground state.", "r²SCAN puts Cu's and Ag's filled d levels too high, so such a compound's gap is typically 0.6 to 1.1 eV too narrow, and can close."], "caution": "Some of these results are doubtful; see the notes after them.", "structure": {"cell": {"a": 13.43, "c": 9.141}, "sites": [["Cu", "9b", 0.037, 0.592, 0], ["Cu", "9b", 0.0526, 0.1674, 0.6776], ["Zn", "9b", 0.1067, 0.3584, 0.9963], ["As", "3a", 0, 0, 0.3121], ["As", "9b", 0.1629, 0.1168, 0.9969], ["S", "9b", 0.0311, 0.5977, 0.7501], ["S", "9b", 0.0453, 0.1694, 0.4274], ["S", "9b", 0.1052, 0.3551, 0.7393], ["S", "9b", 0.1921, 0.1317, 0.7541]], "relaxed_in": "r²SCAN", "starting_structure": "a calculated one from the Materials Cloud three-dimensional crystals database, as copied in the data set Massive Atomic Diversity"}, "values": {"host_band_gap_eV": 1.64, "stable_charges": [0, -1], "transition_levels": [{"charges": "0/-1", "above_valence_band_eV": 0.07, "below_conduction_band_eV": 1.57, "kind": "shallow acceptor"}], "formation_energy_with_fermi_level_at_valence_band_top_eV": {"0": 1.21, "-1": 1.28}, "formation_energy_with_fermi_level_in_mid_gap_eV": 0.46, "growth_for_these_energies": {"favours_the_defect": "most", "chemical_potentials_from_elements_at_0_K_eV": {"Zn": -1.63, "As": 0.0}, "in_equilibrium_with": ["the phases into which the crystal would decompose, in its place", "solid As₄S₄ from the Materials Project", "solid ZnS from the Materials Project"]}}, "ground_state": {"method": "r²SCAN", "program": "our DFT code", "energy_above_hull_meV_per_atom": 32, "magnetic_order": "none"}, "notes_on_the_results": {"notes": ["Aligned by the mean electrostatic potential, HSE06's valence-band top lies 0.55 eV below r²SCAN's, and its conduction-band bottom 0.16 eV above r²SCAN's, whose gap is 0.93 eV with the supercell's settings. Unless it is said below, a deep level stays put while those edges move, so its depth changes by that edge's shift.", "The level (0/−1) is shallow: no deeper state of its hole was found by a search that began in PBEsol, and a hydrogen-like model with a calculated band mass of 0.76 free-electron masses binds it by roughly 0.069 eV.", "At a charge of −1, it has 3 S at 2.20 to 2.26 Å, where As had 3 S at 2.25 to 2.36 Å, and lies 0.8 Å off the site.", "These energies put the crystal 32 meV per atom above its competing phases of other formulas, so it is taken as level with them, which narrows the chemical potentials' range or fixes them.", "With the Fermi level less than 0.36 eV below the conduction-band bottom its energy is below zero, so it would form until it had pushed the Fermi level back."]}, "run_times": {"this_property": ["Our DFT code, r²SCAN single point (25 atoms, 3×3×3 k-mesh): 21 s on 4 vCPUs (AMD EPYC).", "Our DFT code, HSE06 single point with band energies (25 atoms, 28 k-points, bands at 2 k-points): 4.5 min on 16 vCPUs (AMD EPYC).", "Our DFT code, r²SCAN single point with band energies (25 atoms, 54 k-points, bands at 4 k-points): 17 s on 16 vCPUs (AMD EPYC).", "Our DFT code, r²SCAN DFPT Γ-point phonons, permittivity and Born charges with their ground state (25 atoms, 4×4×4 k-mesh, further k-points of its own for the field's response): 6.5 min on 16 vCPUs (AMD EPYC).", "pydefect, finite-size charge corrections, 8 runs: 2 to 3 s each on 4 vCPUs (AMD EPYC), summing to 18 s.", "Its runs, timed or not, include those on the perfect crystal, and any on an element, but not those behind its hull of competing phases."]}}